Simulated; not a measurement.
{"formula": "RbLiGa2H8", "space_group": "R-3", "property": "relaxed structure and formation energy", "method": {"name": "r²SCAN", "program": "dft", "known_error": "On compounds other than oxides and halides in our tests, it missed measured formation enthalpies by 0.06 eV per atom and volumes by 1.6% on average. Its competing phases and elements may have used any of our builds. Put on one zero, their energies agreed within 0.13 meV per atom in nine of ten, but about one magnetic run in fifty ended in another state."}, "notes": ["A learned potential took the relaxation's first steps, and DFT finished it. No distortion of lower symmetry was looked for, except any that an order of spins or orbitals brings, so the crystal may be unstable against one.", "The hull is built from a list of measured and predicted phases of these elements, in the same method. Most of those were relaxed by a learned potential and then loosely by DFT, which in a few left the potential's cell as it was.", "The formation energy leaves out zero-point energy, which matters with so much hydrogen.", "A label such as H1 counts that element's sites, in the structure's order.", "The formation energy is relative to bcc Rb, bcc Li, α-Ga and H₂ molecules.", "Our list of phases has no other structure of this formula, so none was compared.", "The gap in r²SCAN is typically 20 to 30% too narrow, by our tests."], "structure": {"cell": {"a": 4.967, "c": 23.315}, "sites": [["Rb", "3a", 0, 0, 0], ["Li", "3b", 0, 0, 0.5], ["Ga", "6c", 0, 0, 0.238], ["H", "6c", 0, 0, 0.3066], ["H", "18f", 0.0148, 0.3782, 0.8851]], "relaxed_in": "r²SCAN", "before_relaxation": {"source": "a calculated one from the Alexandria database", "space_group": "R-3", "cell": {"a": 4.931, "c": 23.367}, "sites": [["Rb", "3a", 0, 0, 0], ["Li", "3b", 0, 0, 0.5], ["Ga", "6c", 0, 0, 0.2371], ["H", "6c", 0, 0, 0.3063], ["H", "18f", 0.0107, 0.3711, 0.8846]]}}, "values": {"formation_energy_eV_per_atom": -0.202, "energy_above_hull_meV_per_atom": 10, "cohesive_energy_eV_per_atom": 2.43, "band_gap_eV": 5.53, "gap_is_direct": false, "least_direct_gap_eV": 5.78, "density_g_per_cm3": 2.4, "volume_Å3_per_atom": 13.84, "magnetic_order": "none", "dimensions_of_bonding": 3, "is_polar": false, "nearest_neighbours_Å": {"Ga–H": 1.58, "Li–H": 2.03, "Rb–H": 2.93}, "neighbours": {"Rb": "12 H (6 at 2.93 and 6 at 3.25 Å)", "Li": "6 H at 2.03 Å [LiH₆ octahedron]", "Ga": "4 H (3 at 1.58 and 1 at 1.60 Å) [GaH₄ tetrahedron]", "H1": "1 Ga at 1.60 Å and 3 Rb at 2.93 Å", "H2": "1 Ga at 1.58 Å, 1 Li at 2.03 Å and 1 Rb at 3.25 Å"}, "shortest_distances_of_other_pairs_Å": {"Li–Ga": 3.32, "Rb–Ga": 3.63}, "lowest_mixture_of_other_formulas": [{"formula": "RbGaH4", "space_group": "Pnma", "share_of_atoms": 0.5, "formation_energy_eV_per_atom": -0.262, "structure_is_from": "the Materials Project"}, {"formula": "H2", "share_of_atoms": 0.274}, {"formula": "LiH", "space_group": "Fm-3m", "share_of_atoms": 0.119, "formation_energy_eV_per_atom": -0.468, "structure_is_from": "the Materials Project"}, {"formula": "Li2Ga7", "space_group": "Cm", "share_of_atoms": 0.107, "formation_energy_eV_per_atom": -0.233, "structure_is_from": "the Materials Project"}], "energy_above_that_mixture_meV_per_atom": 10}, "notes_on_the_results": {"notes": ["Through its 6 H, Li shares corners with 6 Ga. Through its 4 H, Ga shares corners with 3 Li. That count leaves out Rb.", "No moments survive from a start with parallel spins.", "The band gap is indirect, from a point near k = (0, 0.17, 0.38) to the zone-boundary point k = (0, 0.5, 1). The least direct gap lies at a point near k = (0, 0.38, 1). Here k is in the reciprocal axes of the conventional cell."]}, "run_times": {"relaxation_and_ground_state": ["The learned potential PET-MAD, first guess at the structure, which DFT may not use (12 atoms): 9 s on 4 vCPUs (AMD EPYC).", "r²SCAN single point, 2 runs (12 atoms): 8 s (256 k-points) and 10 s (64 k-points, spin-polarised) on 4 vCPUs (Intel Xeon).", "r²SCAN relaxation (12 atoms, 64 k-points, 7 steps): 11 s on 4 vCPUs (Intel Xeon).", "r²SCAN single point with band energies, 4 runs (12 atoms, 64 k-points): from 9 s (bands at 19 k-points) to 13 s (bands at 70 k-points) on 4 vCPUs, summing to 44 s.", "Together these used 5.5 vCPU-minutes."]}}